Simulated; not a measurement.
{"formula": "YMo2SbO9", "space_group": "C2/c", "property": "point defect", "of": {"defect": "Cr on Mo's site", "site": ["Mo", "8f", 0.2464, 0.1879, 0.6957]}, "method": {"name": "r²SCAN supercell at one k-point, searched from several starting structures in PBEsol, corrected for its size, and set against HSE06's band edges", "program": "VASP 6.6.1, with our DFT code for the band edges and the permittivity, and pydefect 0.10.1 for the correction", "known_error": "Twenty-nine levels of Ti to Cu, nearly all in tetrahedral semiconductors, were 0.2 eV from measured ones on average, but both in gaps of over 3.5 eV were 0.8 too high; formation energies were 0.5 eV off for Schottky and Frenkel pairs, nearly all in halides, and a like calculation of neutral oxygen vacancies was 0.8 eV off."}, "notes": ["Where Cr has a partly filled d or f shell, its levels are less sure, since r²SCAN misplaces such a shell.", "O₂ is taken as no richer than at 1000 K and 1 bar, and all else is at 0 K.", "The remaining notes are on the crystal's structure and ground state.", "In a wide-gap oxide of Ti, V, Nb, Ta, Mo or W, the gap in r²SCAN is typically 0 to 15% below the measured edge of absorption, by our tests."], "caution": "Some of these results are doubtful; see the notes after them.", "structure": {"cell": {"a": 12.914, "b": 14.119, "c": 10.712, "beta": 123.86}, "sites": [["Y", "4e", 0, 0.1258, 0.25], ["Y", "4e", 0, 0.6714, 0.25], ["Mo", "8f", 0.1533, 0.1067, 0.0267], ["Mo", "8f", 0.2464, 0.1879, 0.6957], ["Sb", "8f", 0.135, 0.4822, 0.5343], ["O", "8f", 0.0182, 0.4416, 0.6011], ["O", "8f", 0.0806, 0.0147, 0.899], ["O", "8f", 0.0831, 0.2141, 0.9341], ["O", "8f", 0.1176, 0.263, 0.2729], ["O", "8f", 0.1343, 0.0883, 0.176], ["O", "8f", 0.1402, 0.1648, 0.5046], ["O", "8f", 0.1791, 0.269, 0.7549], ["O", "8f", 0.1876, 0.4085, 0.9231], ["O", "8f", 0.2133, 0.4232, 0.2013]], "relaxed_in": "r²SCAN", "starting_structure": "a calculated one from the Materials Project"}, "values": {"host_band_gap_eV": 4.23, "stable_charges": [0, -1, -2], "further_charges_may_be_stable": true, "transition_levels": [{"charges": "0/-1", "above_valence_band_eV": 3.04, "below_conduction_band_eV": 1.18}, {"charges": "-1/-2", "above_valence_band_eV": 3.56, "below_conduction_band_eV": 0.67}], "formation_energy_with_fermi_level_at_valence_band_top_eV": {"0": 1.89, "-1": 4.93, "-2": 8.5}, "formation_energy_with_fermi_level_in_mid_gap_eV": 1.89, "growth_for_these_energies": {"favours_the_defect": "most", "chemical_potentials_from_elements_at_0_K_eV": {"Cr": -3.49, "Mo": -2.95}, "in_equilibrium_with": ["solid Y₂Mo₃O₁₂ (structure by analogy)", "solid SbO₂ from the Materials Project", "solid CrSbO₄ (structure by analogy)"]}, "unpaired_electrons": {"0": 0, "-1": 1, "-2": 2}, "capture_of_a_carrier": {"charge_before": -1, "captures": "hole", "zero_phonon_line_eV": 3.04, "relaxation_energy_eV": 1.04, "mean_phonon_energy_meV": 81, "huang_rhys_factor": 12.9, "classical_barrier_to_nonradiative_capture_eV": 0.96, "emission_peak_if_radiative_eV": 2.0, "emission_width_at_300_K_eV": 0.72}}, "ground_state": {"method": "r²SCAN", "program": "our DFT code", "energy_above_hull_meV_per_atom": 0, "magnetic_order": "none"}, "notes_on_the_results": {"notes": ["Charges from +2 to −2 were calculated, in a supercell of 52 atoms whose images lie 9.6 Å apart. There, at one mean-value k-point, away from Γ, VASP relaxed 26 defect structures with PBEsol, and then, with r²SCAN, the best at each charge that the defect held. A relaxation stops, often at its first step in the second functional, once it is predicted to gain under 4 meV more in the first or 8 meV in the second, and that gain is counted. One that runs out of steps may have up to 50 meV left. The size correction (after Kumagai and Oba) uses a static permittivity of 9.2 to 13.6 by axis. Of two sites it is on the one that is lowest at a charge of 0, by 0.08 eV in PBEsol. Its other charges were started only there, and on another site its levels may differ.", "Aligned by the mean electrostatic potential, HSE06's valence-band top lies 0.44 eV below r²SCAN's, and its conduction-band bottom 0.36 eV above r²SCAN's, whose gap is 3.43 eV with the supercell's settings. These values leave out spin–orbit coupling, which hardly changes the ground state's gap. Unless it is said below, a deep level stays put while those edges move, so its depth changes by that edge's shift.", "At a charge of 0, it has 4 O at 1.62 to 1.71 Å, where Mo had 4 O at 1.74 to 1.82 Å. At a charge of −1, with one unpaired electron and 89% of the atoms' spin on one Cr, it has 4 O at 1.66 to 1.77 Å, where Mo had 4 O at 1.74 to 1.82 Å. At a charge of +2, it has 4 O at 1.61 to 1.73 Å, where Mo had 4 O at 1.74 to 1.82 Å, and lies 0.3 Å off the site, and 3 O atoms have moved 0.7 to 0.9 Å off their sites. At a charge of −2, with two unpaired electrons and 92% of the atoms' spin on one Cr, it has 4 O at 1.72 to 1.82 Å, where Mo had 4 O at 1.74 to 1.82 Å. At a charge of +1 the defect has the localised hole. 31% of its orbital is on one Sb, with 39% in all on three O nearby. The Sb's 4 bonds to O, of 2.00 to 2.27 Å, shorten by between 0.05 and 0.19 Å. The Sb moves 0.20 Å relative to those neighbours.", "At a charge of −1 the defect can capture a hole from the valence-band top, which frees 3.04 eV. The atoms then move, by 3.1 amu^½ Å in mass-weighted distance, and give 1.04 eV to phonons, so the emission peaks at 2.00 eV. Of that relaxation, 0.36 eV is the correction for the cell's size, mostly for the ions' polarisation beyond it. The motion and its forces are only those within the cell. By the forces that set off that motion, the phonons' mean energy is 81 meV, and so the Huang–Rhys factor is 13. That makes the band 0.68 eV wide at half its height in the cold, and 0.72 eV at 300 K. The two states' parabolas cross 0.96 eV up, which is the classical barrier to capture without light. Any error in HSE06's gap passes into these energies. Stiff modes rule the phonons' mean energy, so the Huang–Rhys factor is a lower bound. This isn't the light of a transition within Cr's own d or f shells, which wasn't calculated. The hole is taken from its band's edge, though by this method it first traps itself in this crystal, by 0.73 eV, which would lower the zero-phonon line by as much. In our tests in GaN, this method's emission peaks were 0.15 to 0.9 eV too low.", "A hole traps itself beside it by 0.78 eV, and in the perfect crystal by 0.73 eV, so the defect hardly binds it, and the energy and levels at a charge of +1 aren't counted. Whether a charge more positive than 0 is stable isn't known, since that turns on an energy that this method can't give.", "These numbers aren't settled, and are only for information. With the Fermi level at the valence-band top, the formation energy came out at 0.42 eV at a charge of +2 and 1.11 eV at +1. A localised carrier's energy is from an orbital of the distorted cell without it, and moves with its band edge from r²SCAN to HSE06. Counted from the valence-band top, the runs put the level (+2/+1) at 0.69 eV and the level (+1/0) at 0.78 eV.", "By this method, the last electron at a charge of −2 is bound hardly more deeply, if at all, than one that traps itself in the perfect crystal, which gains 0.73 eV with its self-interaction avoided. So it may belong or pass to the host, and that charge may not be stable. An electron that might trap itself beside it wasn't sought. This Cr has no valence electron left to give once the defect's charge is 0, so at +2 the further holes are on the host's atoms. Only the nearest neighbours are listed, so longer bonds may be left out. In such a compound of Mo, HSE06's gap may be too wide as well as too narrow, and the levels' depths err with it. The edges' error also passes into the formation energies of charged states, and of those with a shallow or localised carrier."]}, "run_times": {"this_property": ["Our DFT code, r²SCAN single point (52 atoms, 18 k-points): 14 s on 16 vCPUs (AMD EPYC).", "Our DFT code, HSE06 single point with band energies (52 atoms, 8 k-points, bands at 2 k-points): 4.5 min on 32 vCPUs (AMD EPYC).", "Our DFT code, r²SCAN single point with band energies (52 atoms, 3×3×3 k-mesh, bands at 4 k-points): 19 s on 16 vCPUs (AMD EPYC).", "Our DFT code, r²SCAN DFPT Γ-point phonons, permittivity and Born charges with their ground state (52 atoms, 18 k-points, further k-points of its own for the field's response): 5.3 min on 16 vCPUs (AMD EPYC).", "pydefect, finite-size charge corrections, 29 runs: 1 to 2 s each on 4 vCPUs (Intel Xeon), summing to 57 s.", "Its runs, timed or not, include those on the perfect crystal, and any on an element, but not those behind its hull of competing phases."]}}